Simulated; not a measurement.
{"series": "CH3C(CH2)CHC(CH3)CH2O* → CH3C(CH)CHC(CH3)CH2O* + H*, on the clean faces of conductors", "what_changes": "the face", "about": "These values are gathered from the members' own records, and the series may have further members that aren't given here. A pair of members is compared in the methods that have both. The methods disagree on it if two put it in opposite orders, each by more than any stated margin, and it's otherwise too close to tell if one is within that margin. Signs are counted likewise. A percentage is null where the mean size is within the margin. Agreement between methods doesn't show that they're right.", "quantities": [{"quantity": "the reaction's energy, in eV", "methods_and_checks": ["Plane-wave PAW DFT. rev-vdW-DF2 made the structures and vibrations, from starts that learned potentials proposed, and r²SCAN+rVV10, optB88-vdW and RPBE are single points on those structures. optB88-vdW is close kin to rev-vdW-DF2, so their agreement shows little, and RPBE has no dispersion, so it binds large fragments too weakly. A star marks what is adsorbed. Each fragment is alone in its cell on a clean face, where a film that grows is crowded and rough. Energies are electronic, with no zero-point energy unless they say so. Against 9 binding energies of H, O and small molecules on Ru, Rh and Ir, derived from measurements, the mean absolute error was 0.33 eV (29% of the mean size) in rev-vdW-DF2, 0.49 (43%) in r²SCAN+rVV10, 0.33 (29%) in optB88-vdW and 0.29 (25%) in RPBE. In rev-vdW-DF2, all of them were too strong. RPBE's error is mostly that of NH₃ and two alkanes, which it binds too weakly or not at all. In rev-vdW-DF2, 7 differences between them of over 0.2 eV (0.61 on average) were 25% off, and 100% had the right sign. So rev-vdW-DF2 missed our pass mark (0.2 eV and 25%, with differences under 50% off and 85% right in sign). Trends between faces are barely tested. No measured case had a halogen, a precursor or a large ligand, or was on Mo or a compound."], "members": [{"member": "Ru(0001)", "rev-vdW-DF2": -0.53, "r²SCAN+rVV10": -0.58, "optB88-vdW": -0.47, "RPBE": -0.54}, {"member": "Ru(10-11)", "rev-vdW-DF2": -0.54, "r²SCAN+rVV10": -0.61, "optB88-vdW": -0.48, "RPBE": -0.45}], "agreement": {"margin": 0.05, "all methods but RPBE": {"on_each_member's_sign": {"agree": 2, "disagree": 0}, "on_each_pair's_order": {"agree": 0, "disagree": 0, "too_close_to_tell": 1}}, "all methods": {"on_each_member's_sign": {"agree": 2, "disagree": 0}, "on_each_pair's_order": {"agree": 0, "disagree": 0, "too_close_to_tell": 1}}, "r²SCAN+rVV10 against rev-vdW-DF2": {"on_each_member's_sign": {"agree": 2, "disagree": 0}, "on_each_pair's_order": {"agree": 0, "disagree": 0, "too_close_to_tell": 1}, "mean_difference": -0.06, "mean_absolute_difference_as_percent_of_the_mean_size": 11.2, "mean_absolute_difference_in_changes_between_members_as_percent_of_their_mean_size": null}, "optB88-vdW against rev-vdW-DF2": {"on_each_member's_sign": {"agree": 2, "disagree": 0}, "on_each_pair's_order": {"agree": 0, "disagree": 0, "too_close_to_tell": 1}, "mean_difference": 0.06, "mean_absolute_difference_as_percent_of_the_mean_size": 11.2, "mean_absolute_difference_in_changes_between_members_as_percent_of_their_mean_size": null}, "RPBE against rev-vdW-DF2": {"on_each_member's_sign": {"agree": 2, "disagree": 0}, "on_each_pair's_order": {"agree": 0, "disagree": 0, "too_close_to_tell": 1}, "mean_difference": 0.04, "mean_absolute_difference_as_percent_of_the_mean_size": 9.3, "mean_absolute_difference_in_changes_between_members_as_percent_of_their_mean_size": null}}}, {"quantity": "the barrier, as the rise from the reactants to the highest of them, the top and the products, in eV", "methods_and_checks": ["Plane-wave PAW DFT. rev-vdW-DF2 made the structures and vibrations, from starts that learned potentials proposed, and r²SCAN+rVV10, optB88-vdW and RPBE are single points on those structures. optB88-vdW is close kin to rev-vdW-DF2, so their agreement shows little, and RPBE has no dispersion, so it binds large fragments too weakly. A star marks what is adsorbed. Each fragment is alone in its cell on a clean face, where a film that grows is crowded and rough. Energies are electronic, with no zero-point energy unless they say so. Against 15 barriers of small molecules on Ru, Rh, Ir and NiAl, derived from measurements (three are those of functionals that match molecular beams, one of them RPBE), the mean absolute error was 0.41 eV (46% of the mean size) in rev-vdW-DF2, 0.50 (55%) in r²SCAN+rVV10, 0.35 (39%) in optB88-vdW and 0.16 (18%) in RPBE. On average rev-vdW-DF2 put the 7 from the gas 0.56 eV (77%) too low, the 5 splittings on the surface 0.29 eV (31%) too low and the 3 recombinations 0.28 eV (22%) too high. In rev-vdW-DF2, 29 differences between them of over 0.2 eV (0.87 on average) were 58% off, and 86% had the right sign. So rev-vdW-DF2 missed our pass mark (0.2 eV and 25%, with differences under 50% off and 85% right in sign). RPBE met it. Trends between faces are barely tested. No measured case had a halogen, a precursor or a large ligand, or was on Mo or a silicide."], "members": [{"member": "Ru(0001)", "rev-vdW-DF2": 0.38, "r²SCAN+rVV10": 0.41, "optB88-vdW": 0.42, "RPBE": 0.34}, {"member": "Ru(10-11)", "rev-vdW-DF2": 0.41, "r²SCAN+rVV10": 0.45, "optB88-vdW": 0.41, "RPBE": 0.56}], "agreement": {"margin": 0.05, "all methods but RPBE": {"on_each_member's_sign": {"agree": 2, "disagree": 0}, "on_each_pair's_order": {"agree": 0, "disagree": 0, "too_close_to_tell": 1}}, "all methods": {"on_each_member's_sign": {"agree": 2, "disagree": 0}, "on_each_pair's_order": {"agree": 0, "disagree": 0, "too_close_to_tell": 1}}, "r²SCAN+rVV10 against rev-vdW-DF2": {"on_each_member's_sign": {"agree": 2, "disagree": 0}, "on_each_pair's_order": {"agree": 0, "disagree": 0, "too_close_to_tell": 1}, "mean_difference": 0.035, "mean_absolute_difference_as_percent_of_the_mean_size": 8.9, "mean_absolute_difference_in_changes_between_members_as_percent_of_their_mean_size": null}, "optB88-vdW against rev-vdW-DF2": {"on_each_member's_sign": {"agree": 2, "disagree": 0}, "on_each_pair's_order": {"agree": 0, "disagree": 0, "too_close_to_tell": 1}, "mean_difference": 0.02, "mean_absolute_difference_as_percent_of_the_mean_size": 5.1, "mean_absolute_difference_in_changes_between_members_as_percent_of_their_mean_size": null}, "RPBE against rev-vdW-DF2": {"on_each_member's_sign": {"agree": 2, "disagree": 0}, "on_each_pair's_order": {"agree": 0, "disagree": 0, "too_close_to_tell": 1}, "mean_difference": 0.055, "mean_absolute_difference_as_percent_of_the_mean_size": 24.1, "mean_absolute_difference_in_changes_between_members_as_percent_of_their_mean_size": null}}}]}